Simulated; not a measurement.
{"formula": "Ag2Cr2SbS6", "space_group": "C2/m", "property": "electronic permittivity and Born charges", "method": {"name": "HSE06 perturbation theory, with the ions held, on the structure from r²SCAN, in its magnetic order", "program": "dft", "known_error": "In our tests of HSE06 on 15 magnetic insulators, beside four in which it gave no value or didn't finish, the electronic permittivity was typically 6% from the measured one, and no crystal's mean error was much over 10%, except in two compounds of Eu, whose values were 20 and 51% too high."}, "notes": ["The indices and the reflectance, at normal incidence, hold well below the gap and above the vibrations, and the polarisability is by Clausius and Mossotti's relation. A single permittivity is a mean over directions, and the single index and the reflectance follow from the mean electronic permittivity. The principal indices are listed lowest first, and the birefringence is their spread.", "Tensors have x along a and y in the plane of a and b, and a Born tensor is that of the atom at its site's listed position, with a row for each direction of the field. An element's sites are numbered in the structure's order.", "The structure's stability wasn't tested in HSE06.", "The values leave out spin–orbit coupling.", "The remaining notes are on the crystal's structure and ground state.", "r²SCAN can choose the wrong magnetic order, or give one to a crystal that really has none."], "caution": "Some of these results are doubtful; see the notes after them.", "values": {"electronic_permittivity": 7.26, "refractive_index": 2.69, "principal_refractive_indices": [2.416, 2.794, 2.854], "birefringence": 0.438, "reflectance_below_the_gap": 0.21, "electronic_polarisability_Å3_per_formula_unit": 40.3, "electronic_permittivity_tensor": [[8.14, 0, -0.1], [0, 7.8, 0], [-0.1, 0, 5.84]], "born_charges_e": [{"site": "Ag", "mean": 0.57, "tensor": [[0.37, 0, -0.03], [0, 0.26, 0], [0.03, 0, 1.07]]}, {"site": "Cr", "mean": 1.89, "tensor": [[2.46, 0, -0.1], [0, 2.63, 0], [0.32, 0, 0.56]]}, {"site": "Sb", "mean": 4.81, "tensor": [[6.22, 0, -0.16], [0, 6.21, 0], [-1.0, 0, 2.01]]}, {"site": "S1", "mean": -1.59, "tensor": [[-2.05, 0, 0.19], [0, -2.07, 0], [-0.06, 0, -0.67]]}, {"site": "S2", "mean": -1.63, "tensor": [[-1.94, 0.03, 0.01], [-0.01, -1.97, 0.15], [0.1, 0.23, -0.98]]}]}, "structure": {"cell": {"a": 6.295, "b": 10.868, "c": 7.588, "beta": 105.7}, "sites": [["Ag", "4g", 0, 0.1767, 0], ["Cr", "4h", 0, 0.3398, 0.5], ["Sb", "2c", 0, 0, 0.5], ["S", "4i", 0.4135, 0, 0.6821], ["S", "8j", 0.1228, 0.1801, 0.3216]], "relaxed_in": "r²SCAN", "starting_structure": "a calculated one from the Alexandria database"}, "ground_state": {"method": "r²SCAN", "program": "dft", "energy_above_hull_meV_per_atom": 49, "magnetic_order": "antiferromagnetic"}, "notes_on_the_results": {"notes": ["Where the gap without exact exchange is narrow or closed, as it is here, HSE06's electronic permittivity can be far off.", "The remaining notes are on the crystal's structure and ground state.", "Without a U, the gap in r²SCAN of a compound with moments on an open d shell can be several times too narrow."]}, "run_times": {"this_property": ["HSE06 single point (22 atoms, 24 k-points, spin-polarised): 2.2 min on 16 vCPUs (Intel Xeon).", "HSE06 DFPT permittivity and Born charges with their ground state (22 atoms, 24 k-points, further k-points of its own for the field's response, spin-polarised): 38 min on 32 vCPUs (Intel Xeon).", "Together these used 21 vCPU-hours."]}}